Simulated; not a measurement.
{"formula": "Cs2NaYbCl6", "space_group": "Fm-3m", "property": "magnetic ordering temperature, exchange couplings and magnons", "method": {"name": "r²SCAN+rVV10 fit to collinear orders' energies, with a classical Monte Carlo", "program": "The DFT code and UppASD 6.0.2", "known_error": "Our tests had too few crystals with such spins to give its error."}, "notes": ["These values belong to the calculated collinear order, which may well not be the real one, and another order would have others.", "The couplings are from the energies of collinear orders, with the relaxed crystal held. 8 runs were made, in cells of up to 40 atoms. The k-meshes have 16 to 36 points. The order's distortion, which is averaged out of the structure, is left out of these runs too. It lowers the calculated order, so the model can understate that order's stability and its ordering temperature.", "The remaining notes are on the crystal's structure and ground state.", "r²SCAN binds trivalent Yb too weakly, by about 0.6 eV for each Yb atom beyond its usual error, and divalent YbCl₂ by 0.4, in our tests against measurement. It also puts Yb's filled 4f levels too high, which narrows the gap of a compound of divalent Yb or closes it.", "Beside the open 4f shell of trivalent Ce, Eu or Yb, the gap in r²SCAN+rVV10 usually opens at the 4f levels, and was 4 to 8 times too narrow in our tests on five oxides.", "With spin–orbit coupling a gap in r²SCAN+rVV10 is usually too narrow, so it needn't be nearer the real one than the gap without.", "r²SCAN+rVV10 can choose the wrong magnetic order, or give one to a crystal that really has none."], "caution": "Some of these results are doubtful; see the notes after them.", "values": {"neel_temperature_K": null}, "structure": {"cell": {"a": 10.569}, "sites": [["Cs", "8c", 0.25, 0.25, 0.25], ["Na", "4a", 0, 0, 0], ["Yb", "4b", 0.5, 0.5, 0.5], ["Cl", "24e", 0.2559, 0, 0]], "relaxed_in": "r²SCAN+rVV10", "starting_structure": "a calculated one from the Materials Project"}, "ground_state": {"method": "r²SCAN+rVV10", "program": "dft", "energy_above_hull_meV_per_atom": 0, "magnetic_order": "antiferromagnetic", "kind_of_order_is_decided_in_this_method": false}, "notes_on_the_results": {"notes": ["The fit is too poor for any of the figures below to be given as a value. Such a misfit comes from couplings of more than two spins, from orbitals that are filled differently in different orders, or from longer couplings than could be fitted.", "They are fitted to E = −Σ J e·e over pairs of unit vectors, so a positive J favours parallel spins. There is 1 coupling, out to 7.5 Å, which takes in those of longer bonds. The fit misses the energies by 0.23 meV per spin, where those energies span 0.50 meV per spin. The spins are Yb 1.0 μB, by the orders' net moments. Spin–orbit coupling is left out, and the functional describes the f moments of Yb badly, so what follows may be far from the truth.", "No coupling reaches 0.01 meV, so its spins are as good as free, and there are no values.", "The remaining notes are on the crystal's structure and ground state.", "The magnetic order is undecided, since the lowest states are too close to rank with confidence. The spins lie 7.5 Å or more apart and hardly couple, so they would be paramagnetic at all but the lowest temperatures.", "A distortion to a lower symmetry strains the crystal by up to 0.5%, which is averaged out in the structure that is given."]}, "run_times": {"this_property": ["r²SCAN+rVV10 single point, 8 runs (spin-polarised): from 29 s (20 atoms, 36 k-points) to 3.4 min (40 atoms, 16 k-points) on 16 vCPUs (AMD EPYC), summing to 11 min."]}}